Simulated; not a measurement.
{"formula": "AcHIBr", "space_group": "R3m", "property": "refractive index and optical absorption", "method": {"name": "r²SCAN+rVV10 by independent particles, moved to HSE06's gap, without excitons, local fields, phonons or spin–orbit coupling", "program": "dft", "known_error": "In our tests on 54 crystals with direct gaps over 1.2 eV, it missed the refractive index measured below the gap by 3% on average, while Abbe numbers were about a quarter too high, and absorption near the edge was often only half the measured."}, "notes": ["Local fields would lower the index and the absorption most for light polarised perpendicular to its layers. In our tests on four layered semiconductors, that index less the one within the layers was 0.2 to 0.6 too high, so a large birefringence may be half the real one, and a small one many times too small or of the wrong sign. If p, d or f levels of I form a band edge, spin–orbit coupling mixes them, which can brighten a weak or forbidden transition, though not one that parity forbids, and can shrink the spread between polarisations.", "The onsets rest on HSE06's gap, which is too narrow in such halides, and leave out excitons, which lower a real edge and so take back part of that error. In our tests on five, that gap lay from 1.5 eV under the measured edge of absorption to 0.3 above it.", "Coordinates of k are in the reciprocal axes of the conventional cell.", "The remaining notes are on the crystal's structure and ground state.", "The gap of a halide in r²SCAN+rVV10 is typically 25 to 35% too narrow, by our tests.", "With spin–orbit coupling a gap in r²SCAN+rVV10 is usually too narrow, so it needn't be nearer the real one than the gap without."], "caution": "Some of these results are doubtful; see the notes after them.", "structure": {"cell": {"a": 4.33, "c": 22.303}, "sites": [["Ac", "3a", 0, 0, 0], ["H", "3a", 0, 0, 0.3344], ["I", "3a", 0, 0, 0.7682], ["Br", "3a", 0, 0, 0.5793]], "relaxed_in": "r²SCAN+rVV10", "starting_structure": "a calculated one from the Alexandria database"}, "values": {"refractive_index_at_long_wavelengths": 2.06, "electronic_permittivity": 4.24, "refractive_index_at_589_nm": 2.12, "refractive_index_at_589_nm_by_polarisation": {"across c": 2.14, "along c": 2.09}, "birefringence_at_long_wavelengths": 0.038, "birefringence_at_589_nm": 0.044, "abbe_number": 24, "onset_of_direct_absorption_at_1_per_μm_eV": 4.84, "onset_above_band_gap_eV": 0.14, "onset_of_direct_absorption_at_10_per_μm_eV": 5.07, "direct_absorption_at_589_nm_per_μm": 0, "efficiency_of_an_ideal_solar_cell_0.5_μm_thick_by_direct_absorption_percent": 0.0}, "ground_state": {"method": "r²SCAN+rVV10", "program": "dft", "energy_above_hull_meV_per_atom": 0, "magnetic_order": "none"}, "notes_on_the_results": {"notes": ["Every transition is moved up by 0.51 eV, which makes the least direct gap 4.76 eV, as in HSE06. The band gap in HSE06 is 4.69 eV, and without phonons nothing is absorbed between the two.", "The transition across r²SCAN+rVV10's least direct gap, at a point near k = (0.03, 0.01, 1.5), is weak: its Kane energy 2|p|²/m is 0.56 eV, as a mean over polarisations (0.82 across c and 0.05 along c). The first transition at that point whose mean Kane energy is 1 eV or more lies 0.15 eV higher.", "Some polarisation reaches 1 per μm at 4.78 eV, and at 5.05 eV all of them do, a spread of 0.27 eV. By axis, it is first reached at 4.78 eV across c and 5.05 eV along c.", "Up to 12 eV, the mean ε₂, smoothed by 0.1 eV, has peaks of 8.5 at 6.2 eV and 8.1 at 7.5 eV.", "Spin–orbit coupling, which is left out, narrows the least direct gap by 0.25 eV, and may move the onsets by as much."]}, "run_times": {"this_property": ["HSE06 single point with band energies (4 atoms, 49 k-points, bands at 5 k-points): 13 s on 16 vCPUs (AMD EPYC).", "r²SCAN+rVV10 single point with independent-particle optics, 2 runs (4 atoms, 196 k-points): 28 s (1 k-point for the optics, 23 empty bands) and 7.2 min (34 empty bands, k·p interpolation between the k-points) on 4 vCPUs (AMD EPYC).", "Together these used 34 vCPU-minutes."]}}